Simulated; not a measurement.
{"property": "formation energy and charge levels of a defect in a 2D semiconductor or insulator", "host": "monolayer GaS (GaSe type)", "formula": "GaS", "defect": "an interstitial of S inside the layer", "symbol": "S_i", "series": ["Interstitials in monolayer GaS, with what is put in changing", "Monolayers with S as an interstitial, with the host changing"], "method": "Plane-wave PAW DFT in our DFT code, on a free-standing monolayer that repeats only in its plane, with no symmetry and no vibrations. r²SCAN+rVV10 made 79 rough relaxations in a cell of 48 sites at one k-point, from different sites, remade bonds, random moves and net spins, and from the lowest neutral shapes among 120 relaxations in the learned potential PET-MAD and in another. r²SCAN+rVV10 relaxed the lowest few at each charge in the main cell of 144 sites at Γ, and HSE06, which has no dispersion here, relaxed the lowest few of those, and each charge's shape at the next. r²SCAN+rVV10 also tried HSE06's lowest. rev-vdW-DF2 relaxed only r²SCAN+rVV10's lowest, or failing that HSE06's. Each of these three functionals has its own lattice, which is held. Forces were brought under 0.025 eV/Å. The charges from −2 to +2 were tried. The screened hybrid is a single point on HSE06's structure. It is r²SCAN with a share of exact exchange that follows the sheet's calculated screening, from 15% at short range to 100% at long range. Spin–orbit coupling is only in the values that name it, which are single points with any moment along the normal. Each listed charge's lowest state in the main cell was tested by our DFT code's search for lower electronic states. A charged cell is corrected to a lone defect by our own form of the dielectric-slab correction (after Komsa and others, Phys. Rev. X 4, 031044), with r²SCAN+rVV10's static polarisabilities and the far atoms' potentials.", "lab_check_and_known_error": "This kind missed its lab check for levels, sites and ionisation energies, and passed it for the type of doping. The levels were measured by tunnelling in Mo and W dichalcogenides on substrates, while these sheets are free, and are themselves uncertain by 0.1 to 0.35 eV. With spin–orbit shifts added, HSE06's one-electron levels missed 21 measured depths by 0.30 eV on average (14% of the gap, against a mark of 10%), mostly by being shallower, and ordered 87% of clearly different pairs rightly. Its charge transition levels missed 12 by 0.29 eV (15%), the screened hybrid's by 0.27 (14%), and both ordered only 55% rightly. HSE06 had the measured type of doping in 24 of 26 cases, and the site, shape or spin in 10 of 14, some of them measured on thicker crystals, and two hosts' ionisation energies missed by 3% on average. Before doubtful measurements were set aside those were 25 of 29, 10 of 15 and, for three hosts, 6%. No formation energy was checked against a measurement. In r²SCAN+rVV10, and mostly in Mo and W dichalcogenides, a cell about twice as large moved formation energies and levels by 0.02 eV on average (under 1% of the mean energy or gap), though a shallow carrier's can move by 0.2. In that functional VASP repeated 49 formation energies to 0.02 eV on average (0.7% of their mean size), and 99 levels to under 0.01 eV (0.3% of the gap). In 59 cases from across this kind, a search with three times the starts found an HSE06 state that was over 0.1 eV lower (4% of a typical gap) at 10 of 195 charges, by up to 0.85 eV, though at none in a Mo or W dichalcogenide.", "definitions": "A defect counts as named while its guests stay near their sites and no other atom leaves its own by most of a bond. Other defects of the same atoms, such as swaps, weren't searched in full. Charge transition levels are thermodynamic, between the lowest shapes and spins found at each charge, and include the weakly screened energy of charging a sheet in vacuum. Of the band gaps, only the screened hybrid's and G₀W₀'s have that energy too, so a level just beyond another method's edge (a negative depth) can be inside a free sheet's gap. The screened hybrid's depths can be a few tenths of an eV too large, as its gap is mostly wider than G₀W₀'s and lacks spin–orbit coupling. A substrate or a dielectric would narrow the gap, and make donors and acceptors shallower. A carrier spreads over the cell if its mean weight on the outer half of the atoms is over 60% of that on all. A charge that is only such a carrier isn't counted, and a method that doesn't hold a charge has no value for its levels. A defect that is positive at mid-gap acts as a donor, and one that is negative as an acceptor, while a neutral one may still be a deep trap. There two charges are given where a level lies within 0.1 eV, and a neutral defect's spread carrier counts as given up. The screening length is 2π times the in-plane polarisability. One-electron levels are Kohn–Sham eigenvalues above that method's valence band, aligned by the far atoms with no charge correction. They're among the ten bands on either side of the last filled one, less those that spread over the cell. Without spin or spin–orbit coupling each holds two electrons. HSE06's solid reservoirs have r²SCAN+rVV10's cells, which are scaled to its own minimum unless they hold layers, chains or molecules. In a limit that is rich in one of the host's elements, the monolayer sets the other's, and no further compound is considered. A method in which the monolayer is unstable against its elements has no such limits. Heights count from the bent sheet, and nearest atoms are in Å from the defect's middle, with z along the normal. Moments are Hirshfeld's. A small v is a vacancy.", "notes": ["S_i(+2) is counted, in r²SCAN+rVV10 and the runs that start from it, with another shape. There: One S lies in the sheet's middle plane, in a hollow, with 4 Ga at 2.47 (×2) and 2.51 (×2) Å. Of the host's atoms, these have drawn apart: Ga–Ga from 2.44 to 3.83 Å and Ga–Ga from 2.44 to 3.85 Å.", "S_i(+2) ended with another shape in rev-vdW-DF2 than it started with.", "S_i(0) ended with another shape in rev-vdW-DF2 than it started with.", "In the screened hybrid the charge +2 is stable over less than 0.15 eV, which is within the method's error.", "In the screened hybrid the charge +1 is stable over less than 0.15 eV, which is within the method's error.", "In the screened hybrid the charge -2 is stable over less than 0.15 eV, which is within the method's error."], "host_values": {"lattice_constants_Å": {"HSE06": [3.598], "r²SCAN+rVV10": [3.577], "rev-vdW-DF2": [3.61]}, "bonds_in_HSE06_Å": {"Ga–S": [2.33], "Ga–Ga": [2.46]}, "band_gap_eV": {"HSE06": 3.24, "screened hybrid": 4.29, "r²SCAN+rVV10": 2.81, "rev-vdW-DF2": 2.43, "r²SCAN+rVV10 with spin–orbit coupling": 2.8, "G₀W₀ from r²SCAN, on HSE06's structure": 4.25}, "valence_band_from_the_vacuum_eV": {"HSE06": -6.78, "screened hybrid": -7.34, "r²SCAN+rVV10": -6.49, "rev-vdW-DF2": -6.45, "r²SCAN+rVV10 with spin–orbit coupling": -6.49}, "static_screening_length_in_r²SCAN+rVV10_Å": 32.8, "carriers_trapped_by_the_perfect_sheet": {"about": "In the same cells and methods, the sheet with no defect was searched for a pair of holes or of electrons that traps itself, from joined atoms and broken bonds, and in HSE06 for a single carrier, from a few distortions. A positive depth means that they are lower trapped than in the band, and a negative one that the state is metastable. No barrier to trapping was calculated, and none of this was checked against a measurement.", "states": [{"carriers": "two electrons", "structure_in_HSE06": "Of the host's atoms, these have drawn together: Ga–Ga from 4.36 to 2.71 Å. Of the host's atoms, these have drawn apart: Ga–S from 2.33 to 3.26 Å and Ga–S from 2.33 to 3.27 Å.", "transition": "(0/-2)", "below_the_conduction_band_eV": {"HSE06": -0.64, "screened hybrid": -0.13, "r²SCAN+rVV10": -0.77}}, {"carriers": "a hole", "structure_in_HSE06": "No bond is made or broken. The largest moment is 0.12 μB, on Ga.", "transition": "(+1/0)", "above_the_valence_band_eV": {"HSE06": -0.27, "screened hybrid": 0.25}}, {"carriers": "two holes", "structure_in_HSE06": "Of the host's atoms, these have drawn apart: Ga–Ga from 2.46 to 4.32 Å.", "transition": "(+2/0)", "above_the_valence_band_eV": {"HSE06": -0.43, "screened hybrid": 0.01, "r²SCAN+rVV10": -0.83}}]}, "formation_energy_eV_per_formula_unit": {"HSE06": -1.55, "r²SCAN+rVV10": -1.46, "rev-vdW-DF2": -1.28}}, "formation_energy_when_neutral_eV": {"from α-S": {"HSE06": 0.27, "r²SCAN+rVV10": 0.28, "rev-vdW-DF2": 0.29}, "Ga-rich": {"HSE06": 1.82, "r²SCAN+rVV10": 1.75, "rev-vdW-DF2": 1.57}, "S-rich": {"HSE06": 0.27, "r²SCAN+rVV10": 0.28, "rev-vdW-DF2": 0.29}}, "energy_released_as_the_free_neutral_atom_joins_the_sheet_eV": {"HSE06": 2.56, "r²SCAN+rVV10": 2.79, "rev-vdW-DF2": 2.86}, "charge_with_the_Fermi_level_at_mid_gap": {"HSE06": "0", "screened hybrid": "0", "r²SCAN+rVV10": "0", "rev-vdW-DF2": "0"}, "charges_stable_within_the_gap": {"HSE06": [0], "screened hybrid": [2, 1, 0, -1, -2]}, "charge_transition_levels": [{"transition": "(+2/+1)", "caution": "Some of these results are doubtful; see the notes after them.", "from_the_vacuum_eV": {"HSE06": -6.77, "screened hybrid": -6.94, "r²SCAN+rVV10": -7.05, "rev-vdW-DF2": -7.12, "r²SCAN+rVV10 with spin–orbit coupling": -7.05}, "above_the_valence_band_eV": {"HSE06": 0.0, "screened hybrid": 0.39, "r²SCAN+rVV10": -0.56, "rev-vdW-DF2": -0.67, "r²SCAN+rVV10 with spin–orbit coupling": -0.56}, "below_the_conduction_band_eV": {"HSE06": 3.24, "screened hybrid": 3.9, "r²SCAN+rVV10": 3.36, "rev-vdW-DF2": 3.1, "r²SCAN+rVV10 with spin–orbit coupling": 3.36}, "notes_on_the_results": {"caution": ["In the screened hybrid the perfect sheet's own level for trapped holes is deeper than this one or within 0.2 eV of it, so in this step the defect holds them little better, if at all. At the charge +2, r²SCAN+rVV10 has another shape or spin than HSE06, and rev-vdW-DF2 starts from that. In HSE06 the charge +1 is never the lowest (negative U)."]}}, {"transition": "(+1/0)", "from_the_vacuum_eV": {"HSE06": -6.81, "screened hybrid": -6.88, "r²SCAN+rVV10": -6.75, "rev-vdW-DF2": -6.73, "r²SCAN+rVV10 with spin–orbit coupling": -6.75}, "above_the_valence_band_eV": {"HSE06": -0.04, "screened hybrid": 0.46, "r²SCAN+rVV10": -0.25, "rev-vdW-DF2": -0.28, "r²SCAN+rVV10 with spin–orbit coupling": -0.26}, "below_the_conduction_band_eV": {"HSE06": 3.27, "screened hybrid": 3.83, "r²SCAN+rVV10": 3.06, "rev-vdW-DF2": 2.71, "r²SCAN+rVV10 with spin–orbit coupling": 3.06}, "notes_on_the_results": {"caution": ["In HSE06 the charge +1 is never the lowest (negative U)."]}}, {"transition": "(0/-1)", "from_the_vacuum_eV": {"HSE06": -3.38, "screened hybrid": -3.45, "r²SCAN+rVV10": -3.44, "rev-vdW-DF2": -3.75, "r²SCAN+rVV10 with spin–orbit coupling": -3.44}, "above_the_valence_band_eV": {"HSE06": 3.4, "screened hybrid": 3.89, "r²SCAN+rVV10": 3.06, "rev-vdW-DF2": 2.7, "r²SCAN+rVV10 with spin–orbit coupling": 3.05}, "below_the_conduction_band_eV": {"HSE06": -0.16, "screened hybrid": 0.41, "r²SCAN+rVV10": -0.25, "rev-vdW-DF2": -0.27, "r²SCAN+rVV10 with spin–orbit coupling": -0.25}}, {"transition": "(-1/-2)", "caution": "Some of these results are doubtful; see the notes after them.", "from_the_vacuum_eV": {"HSE06": -3.15, "screened hybrid": -3.17, "r²SCAN+rVV10": -3.15, "rev-vdW-DF2": -3.33, "r²SCAN+rVV10 with spin–orbit coupling": -3.15}, "above_the_valence_band_eV": {"HSE06": 3.62, "screened hybrid": 4.16, "r²SCAN+rVV10": 3.35, "rev-vdW-DF2": 3.11, "r²SCAN+rVV10 with spin–orbit coupling": 3.34}, "below_the_conduction_band_eV": {"HSE06": -0.38, "screened hybrid": 0.13, "r²SCAN+rVV10": -0.54, "rev-vdW-DF2": -0.69, "r²SCAN+rVV10 with spin–orbit coupling": -0.54}, "notes_on_the_results": {"caution": ["At the charge -2 the same atoms were 0.2 eV lower as another defect, in HSE06, which isn't counted."]}}, {"transition": "(+2/0)", "caution": "Some of these results are doubtful; see the notes after them.", "from_the_vacuum_eV": {"HSE06": -6.79, "screened hybrid": -6.91, "r²SCAN+rVV10": -6.9, "rev-vdW-DF2": -6.92, "r²SCAN+rVV10 with spin–orbit coupling": -6.9}, "above_the_valence_band_eV": {"HSE06": -0.02, "screened hybrid": 0.43, "r²SCAN+rVV10": -0.41, "rev-vdW-DF2": -0.47, "r²SCAN+rVV10 with spin–orbit coupling": -0.41}, "below_the_conduction_band_eV": {"HSE06": 3.26, "screened hybrid": 3.87, "r²SCAN+rVV10": 3.21, "rev-vdW-DF2": 2.9, "r²SCAN+rVV10 with spin–orbit coupling": 3.21}, "notes_on_the_results": {"caution": ["In the screened hybrid the perfect sheet's own level for trapped holes is deeper than this one or within 0.2 eV of it, so in this step the defect holds them little better, if at all. At the charge +2, r²SCAN+rVV10 has another shape or spin than HSE06, and rev-vdW-DF2 starts from that."]}}], "agreement_of_the_methods": "HSE06, r²SCAN+rVV10 and rev-vdW-DF2 agree on the sign of the formation energy from the elements, and span 0.02 eV, or 7% of the largest. HSE06, screened hybrid, r²SCAN+rVV10 and rev-vdW-DF2 agree on its charge at mid-gap. From the vacuum, the 4 functionals' (+2/+1) levels span 0.35 eV, or 11% of HSE06's gap. From the vacuum, the 4 functionals' (+1/0) levels span 0.15 eV, or 5% of HSE06's gap. From the vacuum, the 4 functionals' (0/-1) levels span 0.37 eV, or 11% of HSE06's gap. From the vacuum, the 4 functionals' (-1/-2) levels span 0.18 eV, or 6% of HSE06's gap. From the vacuum, the 4 functionals' (+2/0) levels span 0.13 eV, or 4% of HSE06's gap.", "states": [{"charge": 2, "method": "HSE06", "net_spin_μB": 0, "structure": "One Ga lies 0.99 Å outwards and 0.11 Å sideways from a site of Ga, with 3 S at 2.21 (×2) and 2.23 Å. One Ga lies 1.03 Å outwards and 0.10 Å sideways from a site of Ga, with 3 S at 2.21 (×2) and 2.23 Å. One S lies in the sheet's middle plane, bridging two atoms, with 2 Ga at 2.25 Å. Those two sites are 2.46 Å apart, one above the other. Of the host's atoms, these have drawn apart: Ga–Ga from 2.46 to 3.86 Å.", "Bader_charges_e": ["Ga +1.31", "Ga +1.31", "S -1.08"], "one_electron_levels_in_the_gap_eV": {"HSE06": ["2.66: empty, 52% on Ga, 48% on S", "2.84 (×2): empty, 55% on Ga, 45% on S", "3.07 (×2): empty, 58% on Ga, 42% on S"], "r²SCAN+rVV10 with spin–orbit coupling": ["1.57 (×2): empty", "2.09 (×2): empty", "2.48 (×2): empty", "2.72 (×2): empty", "2.80 (×2): empty"]}, "charge_correction_eV": 3.22, "nearest_atoms": ["Ga -0.38 -0.63 2.22", "Ga -0.39 -0.64 -2.26", "S 0.77 1.26 0.00", "S 1.50 -1.78 -2.34", "S -2.27 -1.80 -2.28", "S 1.50 -1.78 2.34", "S -2.26 -1.79 2.25", "S -0.59 1.47 -2.95", "S -0.59 1.47 2.95", "Ga 1.37 2.26 -1.93", "Ga 1.37 2.26 1.93", "Ga 3.27 -0.63 1.24", "Ga 3.27 -0.63 -1.24", "Ga -2.20 2.35 1.27", "Ga -2.20 2.35 -1.26", "S 3.34 1.30 2.55"], "next_states_found": [{"higher_by_eV": {"HSE06": 0.06}, "net_spin_μB": 0, "structure": "One S lies in the sheet's middle plane, in a hollow, with 4 Ga at 2.49 (×2) and 2.54 (×2) Å. Of the host's atoms, these have drawn apart: Ga–Ga from 2.46 to 3.86 Å and Ga–Ga from 2.46 to 3.89 Å."}]}, {"charge": 1, "method": "HSE06", "net_spin_μB": 1, "structure": "One S lies in the sheet's middle plane, bridging two atoms, with 2 Ga at 2.23 Å. Of the host's atoms, these have drawn apart: Ga–Ga from 2.46 to 4.13 Å.", "largest_moments_μB": ["Ga 0.18", "Ga 0.18", "S 0.14", "S 0.12", "S 0.12", "S 0.06", "S 0.06"], "Bader_charges_e": ["S -1.05"], "one_electron_levels_in_the_gap_eV": {"HSE06": ["3.05: up, empty, 61% on Ga, 39% on S", "0.91: down, empty, 55% on S, 45% on Ga", "3.07: down, empty, 61% on Ga, 39% on S"], "r²SCAN+rVV10 with spin–orbit coupling": ["0.16: empty", "2.63 (×2): empty"]}, "charge_correction_eV": 0.8, "nearest_atoms": ["S 0.00 0.00 0.00", "Ga 0.35 0.77 2.07", "Ga 0.34 0.77 -2.07", "Ga -1.46 -2.13 1.39", "Ga -1.46 -2.13 -1.40", "S -1.63 -0.24 2.75", "S -1.64 -0.24 -2.75", "Ga 2.22 -2.16 1.24", "Ga 2.22 -2.16 -1.24", "S 2.31 -0.25 2.63", "S 2.31 -0.25 -2.63", "Ga -3.21 0.79 1.26", "Ga -3.21 0.79 -1.26"]}, {"charge": 0, "method": "HSE06", "net_spin_μB": 0, "structure": "One S lies in the sheet's middle plane, bridging two atoms, with 2 Ga at 2.19 Å. Of the host's atoms, these have drawn apart: Ga–Ga from 2.46 to 4.17 Å.", "Bader_charges_e": ["S -1.10"], "one_electron_levels_in_the_gap_eV": {"HSE06": ["0.06: filled, 68% on S, 32% on Ga", "0.11: filled, 63% on S, 37% on Ga"], "r²SCAN+rVV10 with spin–orbit coupling": ["0.08 (×4): filled"]}, "nearest_atoms": ["S 0.00 0.00 0.00", "Ga 0.00 0.69 2.08", "Ga 0.00 0.69 -2.08", "Ga 1.84 -2.28 1.24", "Ga 1.84 -2.28 -1.24", "Ga -1.84 -2.27 1.24", "Ga -1.84 -2.28 -1.24", "S 1.96 -0.38 -2.68", "S 1.96 -0.38 2.68", "S -1.96 -0.38 2.68", "S -1.96 -0.38 -2.68"], "next_states_found": [{"higher_by_eV": {"HSE06": 0.0}, "net_spin_μB": 0, "structure": "One S lies in the sheet's middle plane, bridging two atoms, with 2 Ga at 2.19 Å. Of the host's atoms, these have drawn apart: Ga–Ga from 2.46 to 4.19 Å."}]}, {"charge": -1, "method": "HSE06", "net_spin_μB": 1, "structure": "One Ga lies 1.39 Å outwards from a site of Ga, with 4 S at 2.33, 2.43 (×2) and 2.50 Å. From it, that site's other neighbours are 1 Ga at 4.38 Å. One S lies 0.89 Å inwards and 0.55 Å sideways from a site of Ga, with 2 Ga at 2.18 and 2.33 Å.", "largest_moments_μB": ["Ga 0.38", "S 0.13", "S 0.11", "S 0.11"], "Bader_charges_e": ["Ga +1.02", "S -1.10"], "one_electron_levels_in_the_gap_eV": {"HSE06": ["0.20 (×2): up, filled, 68% on S, 32% on Ga", "2.16: up, filled, 52% on Ga, 48% on S", "0.22 (×2): down, filled, 69% on S, 31% on Ga", "3.11: down, empty, 58% on Ga, 42% on S"], "r²SCAN+rVV10 with spin–orbit coupling": ["0.21 (×3): filled", "0.24: filled", "2.11: filled", "2.68: empty"]}, "charge_correction_eV": 0.77, "nearest_atoms": ["Ga -0.14 0.08 2.65", "S 0.31 -0.18 0.37", "Ga -0.16 0.09 -1.74", "S -0.20 2.51 2.68", "S -2.28 -1.08 2.67", "S 2.02 -1.17 2.83", "Ga 1.69 -2.89 1.33", "Ga 3.35 -0.02 1.33", "S 1.74 -1.01 -2.53", "Ga 1.67 -2.92 -1.16", "Ga 3.36 0.01 -1.16", "Ga 1.53 3.18 1.31", "Ga -1.99 -2.91 1.31", "Ga -1.91 3.21 1.31", "Ga -3.73 0.05 1.31"], "next_states_found": [{"higher_by_eV": {"HSE06": 0.03}, "net_spin_μB": 1, "structure": "One S lies in the sheet's middle plane, bridging two atoms, with 2 Ga at 2.20 Å. Of the host's atoms, these have drawn apart: Ga–Ga from 2.46 to 4.19 Å."}, {"higher_by_eV": {"HSE06": 0.11}, "net_spin_μB": 1, "structure": "One S lies 0.09 Å from the sheet's middle plane, bridging two atoms, with 2 Ga at 2.20 and 2.22 Å. Of the host's atoms, these have drawn apart: Ga–Ga from 2.46 to 4.17 Å."}]}, {"charge": -2, "method": "HSE06", "net_spin_μB": 0, "structure": "One Ga lies 0.31 Å inwards and 1.25 Å sideways from a site of Ga, with 3 S at 2.21 and 2.46 (×2) Å and 2 Ga at 2.75 Å. From it, that site's other neighbours are 1 Ga at 3.16 Å and 1 S at 4.20 Å. One S lies 1.04 Å inwards and 0.83 Å sideways from a site of Ga, with 2 Ga at 2.19 and 2.21 Å.", "Bader_charges_e": ["Ga +0.61", "S -1.01"], "one_electron_levels_in_the_gap_eV": {"HSE06": ["0.02: filled, 65% on S, 35% on Ga", "0.14: filled, 65% on S, 35% on Ga", "0.38: filled, 64% on S, 36% on Ga", "0.52: filled, 88% on S, 12% on Ga", "1.64: filled, 58% on Ga, 42% on S"], "r²SCAN+rVV10 with spin–orbit coupling": ["0.02 (×2): filled", "0.14 (×2): filled", "0.38 (×2): filled", "0.68 (×2): filled", "1.52 (×2): filled"]}, "charge_correction_eV": 3.11, "nearest_atoms": ["Ga 0.96 0.56 0.94", "S -0.84 -0.49 0.19", "Ga -0.25 -0.14 -1.89", "S 1.87 -1.10 2.53", "S -0.02 2.17 2.53", "Ga 1.72 3.16 1.37", "Ga 3.60 -0.09 1.38", "S -2.31 -1.33 2.76", "Ga -2.03 -3.04 1.34", "Ga -3.65 -0.24 1.34", "Ga -2.02 -3.10 -1.17", "Ga -3.70 -0.19 -1.17", "Ga 3.40 -0.04 -1.07", "Ga 1.66 2.97 -1.07", "S -2.16 -1.25 -2.67", "S 3.58 2.07 2.35", "Ga 1.67 -3.02 1.31", "Ga -1.78 2.96 1.31"]}], "lowest_neutral_shapes_of_the_search": [{"method": "r²SCAN+rVV10, roughly, in the small cell", "above_the_lowest_eV": 0.0, "net_spin_μB": 0, "structure": "One S lies in the sheet's middle plane, bridging two atoms, with 2 Ga at 2.19 Å. Of the host's atoms, these have drawn apart: Ga–Ga from 2.44 to 4.18 Å."}, {"method": "r²SCAN+rVV10, roughly, in the small cell", "above_the_lowest_eV": 2.36, "net_spin_μB": 0, "structure": "One S lies 0.91 Å from the sheet's middle plane, bridging two atoms, with 1 S at 2.11 Å and 3 Ga at 2.16 and 2.72 (×2) Å. Of the host's atoms, these have drawn apart: Ga–S from 2.33 to 3.75 Å."}], "run_times": ["r²SCAN+rVV10 single point in our DFT code (48 atoms): 14 s on 4 vCPUs (AMD EPYC).", "r²SCAN+rVV10 rough relaxations of the search, up to eight in turn, in our DFT code, 16 runs (49 atoms): 38 to 896 s each on 4 vCPUs (AMD EPYC, Intel Xeon).", "relaxations with a learned potential, and not DFT (49 atoms): 13 s on one shared H100.", "relaxations with the learned potential PET-MAD, and not DFT (49 atoms): 122 s on 16 vCPUs (AMD EPYC).", "r²SCAN+rVV10 single point in our DFT code, 7 runs (144 to 145 atoms): 38 to 128 s each on 16 vCPUs (AMD EPYC).", "r²SCAN+rVV10 relaxation in our DFT code, 9 runs (145 atoms): 100 to 380 s each on 16 vCPUs (AMD EPYC, Intel Xeon).", "HSE06 single point in our DFT code (144 atoms): 14 s on one H200.", "HSE06 relaxation in our DFT code, 13 runs (145 atoms): 16 to 39 s each on one H200.", "HSE06 relaxation in our DFT code, 3 runs (145 atoms): 622 to 1,279 s each on 16 vCPUs (Intel Xeon).", "HSE06 search for a lower electronic state in our DFT code, 4 runs (145 atoms): 29 to 35 s each on one H200.", "HSE06 search for a lower electronic state in our DFT code, 4 runs (145 atoms): 557 to 1,096 s each on 32 vCPUs (AMD EPYC, Intel Xeon).", "r²SCAN+rVV10 search for a lower electronic state in our DFT code, 7 runs (145 atoms): 115 to 288 s each on 16 vCPUs (AMD EPYC).", "screened hybrid single point in our DFT code (144 atoms): 35 s on one H200.", "screened hybrid single point with a search for a lower electronic state in our DFT code (145 atoms): 46 s on one H100.", "rev-vdW-DF2 single point in our DFT code (144 atoms): 43 s on 16 vCPUs (AMD EPYC).", "rev-vdW-DF2 relaxation with a search for a lower electronic state in our DFT code, 5 runs (145 atoms): 129 to 322 s each on 16 vCPUs (AMD EPYC).", "r²SCAN+rVV10 spin–orbit single point in our DFT code (144 atoms): 12 s on one H200.", "r²SCAN+rVV10 spin–orbit single point with a search for a lower electronic state in our DFT code, 4 runs (145 atoms): 13 to 34 s each on one H200.", "screened hybrid single point with a search for a lower electronic state in our DFT code, 3 runs (145 atoms): 41 to 100 s each on one H200.", "screened hybrid single point with a search for a lower electronic state in our DFT code (145 atoms): 1,961 s on 32 vCPUs (Intel Xeon).", "r²SCAN+rVV10 spin–orbit single point with a search for a lower electronic state in our DFT code (145 atoms): 378 s on 32 vCPUs (Intel Xeon)."]}